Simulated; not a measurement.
{"material": "amorphous SiO₂/largely crystalline HfO₂ with an oxide layer of 75% U and 25% Be", "family": "dipole layers between amorphous silica and largely crystalline hafnia", "design": {"dopant": "Be", "codopant": "U", "share": 75}, "added_cations_1e14_per_cm2": {"Be": 1.81, "U": 5.44}, "method": "Learned potentials made this structure. NEP89 quenched the two films, and PET-MAD relaxed them, and then, with every mass set to 25 u, melted the middle of the stack at 5000 K, held it at 3200 K for 4.5 ps, cooled it to 1400 K in 9 ps and then to 100 K, and relaxed it. r²SCAN in our DFT code at 500 eV (PAW, Γ point, dipole correction) then relaxed it for up to 12 steps, towards 0.12 eV/Å. Atoms tagged 0 stayed where the potentials put them, and those tagged 2 moved as one body. The undoped stacks' and crystalline oxides' values were calculated beforehand in our DFT code, with the same PAW files. A threshold shift is the vacuum step of a blank, which is the same stack with a layer of HfO₂, less this stack's.", "check_against_measurements": {"summary": "This method missed its check against measured shifts twice. At first, against the stack with no layer, only three of La, Al, Y, Mg and Sc had the right sign, where four were asked. The blank was brought in after that, and Ti, Ta, Sr and three lanthanides were tried, the last with Y standing in for them in the melt. Differences between layers were then 0.32 V off (root mean square), where 0.25 was allowed and predicting no change gives 0.44. Against the blank, ten of the 11 shifts were too negative, and two of the three measured as positive weren't reproduced. The most negative shift was about twice the largest reported for it, and for the four new elements with negative measured shifts, differences were no better than predicting none. So the check supports a large change's direction, and not its size. Most measured doses are unknown, and two values are inferred from abstracts. The other elements, and the gap, thickness and energy, are unchecked.", "properties": {"threshold shift": {"bar": "missed, with differences between layers 0.32 V off, where 0.25 was allowed and predicting no change gives 0.44, and two of three measured positive shifts not reproduced", "least_change_taken_as_resolved": "0.75 V"}}}, "limits": "There is no silicon channel, gate metal or fixed charge, and the layer was put at the interface by hand. The potentials have no explicit long-range electrostatics. PET-MAD's energies favour large dipoles more than r²SCAN's do, so it probably exaggerates differences between layers. The slab's free faces can set its gap. The melt's height is fixed by an assumed volume for each oxide, which the added thickness mostly repeats.", "zero_of_the_shifts": "The blank only adds HfO₂ to HfO₂, which should shift nothing, yet its vacuum step lies 0.26 ± 0.05 V from that of the stack with no layer, for an unknown cause. So the zero of these shifts is unsure by about that much, and those from the blank were mostly more negative than the measured ones. This layer's mean shift is negative from the blank and positive from the stack with no layer, so the calculation doesn't show which way it moves a threshold.", "cells": 123, "threshold_shift_V": {"mean": -0.044, "standard_error": 0.062}, "added_thickness_angstrom": {"mean": 3.393, "standard_error": 0.023}, "slab_gap_r2SCAN_plus_HSE06_opening_eV": {"mean": 2.678, "standard_error": 0.044}, "energy_per_cation_from_crystalline_oxide_eV": {"mean": 0.436, "standard_error": 0.033}, "single_cells_shifts_V": [0.65, -0.24, -0.72, -0.61, 0.36, 1.4, 0.46, -0.6, 0.13, 0.16, -0.53, -0.57, -0.75, 0.36, -0.38, 0.17, -1.01, 0.55, -0.77, -0.49, -0.61, -0.79, -0.7, -0.23, 0.47, -0.36, -0.28, -0.23, 0.21, 0.52, -0.43, 0.39, 0.17, 0.19, -0.39, 0.6, 0.74, -0.42, -0.46, 1.38, -0.22, 0.44, -0.57, -0.3, 1.23, 0.43, -0.93, 0.16, -0.58, 0.59, 0.24, -0.32, -0.09, -0.28, -0.08, 1.13, -0.35, -0.22, 0.12, -0.41, -1.46, 0.15, -0.51, 0.51, 0.52, 0.53, -0.01, -0.58, 1.43, 1.38, 0.12, 0.16, 0.26, -0.35, -0.41, -0.64, -0.68, -1.46, -0.66, -0.43, 1.16, -0.29, -1.22, 0.41, 1.22, -0.64, 0.85, -1.02, -0.22, 1.07, 1.25, 0.0, -0.38, -1.05, 0.3, 0.0, 0.03, -0.57, -0.79, -0.53, -0.84, 0.75, -0.45, -0.38, 0.47, -1.32, 0.35, 0.09, 0.32, 0.09, 0.98, 0.25, -0.35, -1.74, 1.47, 0.55, -0.31, 0.93, -0.86, -0.2, 0.72, 0.32, -1.07], "report": "Means over 123 cells, each ± its standard error. Learned potentials melted, quenched and relaxed them, and r²SCAN relaxed their middles further.\nLeft out: 5 because the gap was under 0.2 eV.\nThreshold shift from the blank: −0.04 ± 0.06 V. Single cells scatter by 0.68 V, with quartiles of −0.53, −0.20 and +0.42 V.\nThat is a dipole of −0.02 ± 0.02 D for each added cation, counted positive where the hafnia's side is positive.\nFrom the stack with no layer, the shift would be +0.23 ± 0.07 V. The check against measurements didn't settle which zero is better. The two zeros give opposite signs here.\nFormal ionic charges on the same atoms, with no electronic screening, would give +0.36 ± 0.41 V from the blank.\nIn 4 of the cells, HSE06 at fixed atoms moves the shift by −0.06 ± 0.02 V. That isn't included.\nNo measured shift was compared for Be.\nNo measured shift was compared for U.\nBe: effective coordination number 3.2, with Be–O bonds of 1.57 Å. Of its oxygens, 43% also bind Si and 44% Hf. Its depths have a standard deviation of 2.6 Å.\nU: effective coordination number 4.4, with U–O bonds of 2.01 Å. Of its oxygens, 22% also bind Si and 52% Hf. Its depths have a standard deviation of 2.0 Å.\nAgainst the stack with no layer, Si–O–Si bridges change by −2.0 ± 0.2 a cell, and oxygens on just one Si by +4.1 ± 0.4. Against the blank, whose HfO₂ itself opens about two bridges, they change by +0.1 ± 0.2 and +0.1 ± 0.4.\nThickness added to the stack with no layer: +3.39 ± 0.02 Å. The melt was held 3.28 Å taller, by an assumed 45.1 Å³ for each added cation with its oxygen, so this thickness mostly repeats an input.\nGap of the whole slab: 2.68 ± 0.04 eV, against 5.10 in the blank. It is r²SCAN's mean of 1.31 eV, plus the 1.37 eV that HSE06 adds in 4 of the cells.\nIn r²SCAN the highest filled state lies 91% on O, with 42% in the two unmelted outer layers. In r²SCAN the lowest empty state lies 89% on U, 10% on O, with 0% in the two unmelted outer layers. A state's shares are as our DFT code divides it among the atoms, and another division would give other shares.\nEnergy to take in a cation from BeO (space group 186, relaxed in r²SCAN in VASP) and UO₃ (space group 19, relaxed in r²SCAN in VASP): +0.44 ± 0.03 eV. It includes what the fast quench leaves in the glass.\nr²SCAN's root mean square force on the melted atoms was 0.38 eV/Å before it relaxed them. The largest force left in a cell has a median of 0.12 eV/Å, and is at most 3.21.", "run_times": ["melt and quench of 2 cells with the learned potential PET-MAD, 64 runs (172 atoms): 2,895 to 4,950 s each on 4 vCPUs (AMD EPYC, Intel Xeon).", "r²SCAN relaxation in our DFT code, 128 runs (172 atoms): 465 to 4,455 s each on 16 vCPUs (AMD EPYC, Intel Xeon).", "HSE06 single point in our DFT code, 4 runs (172 atoms): 569 to 924 s each on 16 vCPUs (AMD EPYC)."]}